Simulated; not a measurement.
{"formula": "SrLa5F17", "space_group": "P1", "property": "spin–orbit splittings at the band edges", "method": {"name": "r²SCAN with spin–orbit coupling", "program": "dft", "known_error": "In our tests on 11 semiconductors with no atom heavier than tellurium, r²SCAN's split-off energies were typically 5% under the measured ones (in Carrier and Wei, arXiv:cond-mat/0403409), while its gaps are usually too narrow, and its spin splittings have had only one test against measurement (Sakano et al., arXiv:1205.3005)."}, "notes": ["The bands, and so the gap, were made self-consistent with spin–orbit coupling, with no atom moved.", "Coordinates of k are in the reciprocal axes of the conventional cell.", "The remaining notes are on the crystal's structure and ground state.", "The gap of a halide in r²SCAN is typically 25 to 35% too narrow, by our tests."], "caution": "Some of these results are doubtful; see the notes after them.", "values": {"r²SCAN_gap_without_the_coupling_eV": 6.97, "r²SCAN_gap_with_the_coupling_eV": 6.89, "valence_top_at": "Γ", "conduction_bottom_at": "near k = (0.08, −0.25, 0)", "valence_spin_splitting_meV": 0, "valence_spin_splitting_coefficient_α_eV_Å": 0.06, "conduction_spin_splitting_meV": 14}, "structure": {"cell": {"a": 7.118, "b": 7.215, "c": 7.342, "alpha": 89.28, "beta": 89.6, "gamma": 60.61}, "sites": [["Sr", "1a", 0.0011, 0.009, -0.0025], ["La", "1a", 0.3438, 0.3278, 0.0323], ["La", "1a", 0.3442, 0.0101, 0.5267], ["La", "1a", 0.6478, 0.3584, 0.5311], ["La", "1a", 0.6794, 0.6729, 0.0323], ["La", "1a", 0.9943, 0.6639, 0.5312], ["F", "1a", 0.0257, 1.0074, 0.6452], ["F", "1a", 0.0276, 0.6378, 0.2016], ["F", "1a", 0.2601, 1.0301, 0.2131], ["F", "1a", 0.299, 0.3774, 0.6947], ["F", "1a", 0.3167, 0.6861, 0.4738], ["F", "1a", 0.3693, 0.3096, 0.3607], ["F", "1a", 0.3497, 0.6587, 0.9999], ["F", "1a", 0.383, 0.0038, 0.8597], ["F", "1a", 0.6571, 0.646, 0.6958], ["F", "1a", 0.6643, 0.0032, 0.1074], ["F", "1a", 0.7062, 0.3468, 0.2072], ["F", "1a", 0.6618, 0.2883, 0.8516], ["F", "1a", 0.6568, 0.7094, 0.3614], ["F", "1a", 0.6809, 0.009, 0.5483], ["F", "1a", 0.9437, 0.7316, 0.8485], ["F", "1a", 0.9955, 0.3384, 0.4886], ["F", "1a", 1.0035, 0.3519, -0.0401]], "relaxed_in": "r²SCAN", "starting_structure": "a calculated one from the Materials Project"}, "ground_state": {"method": "r²SCAN", "program": "dft", "energy_above_hull_meV_per_atom": 28, "magnetic_order": "none"}, "notes_on_the_results": {"notes": ["Without the coupling, the valence edge at Γ has three levels within 95 meV. With it, the second pair of levels there lies 77 meV lower than the first, and the third 159 meV lower. The closest fit to one threefold level has a split-off energy of 102 meV. That doesn't count as a value, since without the coupling another level lies only 99 meV beyond them, and may be among those pairs.", "Without the coupling, the conduction edge isn't a threefold level that lies clear of the other bands, so it gets no split-off energy.", "Spins at the valence edge: the band's two branches lie within 1 meV of each other. Near Γ they part by 2αk, with a linear coefficient α of 0.06 eV Å roughly along [1 −2 3], under 0.05 roughly along [2 −2 −1], and next to nothing at right angles to both. The spins mix Rashba's pattern with Dresselhaus's. Their component along any one axis makes up at most 86% of their squared length, with each direction of k weighted by its splitting squared. Rashba's pattern makes up 41% of the spins' squared length, with the same weights.", "Spins at the conduction edge: the band's two branches lie 14 meV apart, with their spins roughly along [0 1 3]. The edge is a valley away from the k-points at which time reversal makes them meet, so it has no linear coefficient.", "The remaining notes are on the crystal's structure and ground state.", "The crystal's relaxation moved far from the starting structure."]}, "run_times": {"this_property": ["r²SCAN+SOC single point with band energies (23 atoms, 48 k-points, with a search for the band edges over many further k-points): 3.1 min on 16 vCPUs (Intel Xeon)."]}}